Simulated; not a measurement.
{"formula": "Hg2SbBr", "space_group": "Pmma", "property": "electric field gradients and quadrupole couplings", "method": {"name": "r²SCAN+rVV10", "program": "dft", "known_error": "These runs use's own PAW data, which differ from the ground state's."}, "notes": ["The gradients are for atoms at rest. Vzz is the tensor's principal value of largest size. A coupling is the size of eQVzz/h, for the isotope's tabulated quadrupole moment Q (Stone, IAEA, INDC(NDS)-0833, 2021). A site's number counts its element's sites in the structure's order.", "Spin–orbit coupling is left out, which can move the gradients at and beside Hg and Sb. In our tests it moved some heavy elements' by next to nothing, and Bi's in Bi₂Se₃ by over half."], "caution": "The crystal's structure or ground state is in some doubt; see the notes after the results.", "values": {"sites": {"Hg1": {"Vzz_1e21_V_per_m2": -63.1, "asymmetry": 0.02, "Vzz_axis": "towards a neighbouring Sb", "isotope": "201Hg", "quadrupole_coupling_size_MHz": 591, "highest_NQR_line_MHz": 295}, "Hg2": {"Vzz_1e21_V_per_m2": 51.5, "asymmetry": 0.73, "Vzz_axis": "along a", "isotope": "201Hg", "quadrupole_coupling_size_MHz": 482, "highest_NQR_line_MHz": 261}, "Sb": {"Vzz_1e21_V_per_m2": 8.11, "asymmetry": 0.65, "isotope": "121Sb", "quadrupole_coupling_size_MHz": 106, "highest_NQR_line_MHz": 29.8}, "Br": {"Vzz_1e21_V_per_m2": 17.7, "asymmetry": 0.02, "isotope": "79Br", "quadrupole_coupling_size_MHz": 132, "highest_NQR_line_MHz": 66.1}}}, "structure": {"cell": {"a": 7.352, "b": 5.045, "c": 6.926}, "sites": [["Hg", "2a", 0, 0, 0], ["Hg", "2f", 0.25, 0.5, 0.4297], ["Sb", "2e", 0.25, 0, 0.2836], ["Br", "2f", 0.25, 0.5, 0.8247]], "relaxed_in": "r²SCAN+rVV10", "starting_structure": "a calculated one from the Alexandria database"}, "ground_state": {"method": "r²SCAN+rVV10", "program": "dft", "energy_above_hull_meV_per_atom": 35, "magnetic_order": "none"}, "notes_on_the_results": {"notes": ["We haven't compared a gradient at Hg1 and Hg2 with measurement, so the known error doesn't cover it.", "The remaining notes are on the crystal's structure and ground state.", "The crystal's relaxation began in space group P2_1/c with 16 atoms in the primitive cell, and ended within 0.03 Å of the higher symmetry of space group Pmma.", "In r²SCAN+rVV10, a gap as narrow as this crystal's is often half the real one, or less."]}, "run_times": {"this_property": ["r²SCAN+rVV10 single point with electric field gradients (8 atoms, 144 k-points): 34 s on 4 vCPUs (Intel Xeon)."]}}